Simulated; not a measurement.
{"material": "amorphous Hf₃₁Y₂₉Zr₂₆Al₁₄ oxide", "family": "amorphous high-κ oxides", "design": {"base": "Hf", "second": "Zr", "second_percent": 26, "third": "Al", "third_percent": 14, "fourth": "Y", "fourth_percent": 29, "nitrogen": 0}, "nominal_atomic_percent": {"Al": 5.03, "Hf": 11.13, "O": 64.09, "Y": 10.41, "Zr": 9.34}, "method": "The learned potential PET-MAD-S 1.6 cooled 6 melts of about 101 atoms (starting temperature 4400 to 4500 K) at 98 to 99 K/ps, with its pressure corrected to DFT's, to 45% of their starting temperature, and then to 300 K in a few ps. r²SCAN+rVV10 then relaxed each glass's atoms and volume at 0 K. Springs kept the hot anions from pairing. So fast a quench leaves more disorder than a real glass has, and the composition may really crystallise or unmix. VASP then calculated the cells in r²SCAN+rVV10 at one k-point, without spin. A learned potential proposes how the ions follow a strain or a field, and directions in which it slides are pinned. That can leave one cell's modulus a fifth too high. The moduli are Voigt's averages, an upper bound. Neighbours are counted within 1.32 times the cation's usual distance to its three nearest anions, and their means are over the cations. The mean bond length averages each kind of bond's median. The formation energy is from the elements' crystals and molecules, with no correction. The electrons' responses are plain r²SCAN's. The spectrum is of independent electrons on a finer mesh, with the empty bands raised by HSE06's shift. Tauc's line is fitted where α is 30,000 to 200,000 per cm, and no gap is given where it ends well below the cells' lowest transitions. The index is at 633 nm, from ε∞ in a finite field, with that spectrum's dispersion.", "check_against_measurements": {"summary": "Against measurements on dense films and bulk glasses of oxides and oxynitrides, this method's mean error, and its root-mean-square error in a change, were: density 1% low and 5% (45 cases); Young's modulus 18% low and 21% (29 cases); index 1% high and 3% (34 cases); dielectric constant κ 3% low and 37% (76 cases); Tauc gap 13% low and 23% (31 cases, and 1 with no value). Over amorphous materials of all sorts, they were 1% high and 2% for 50 bond lengths, and 1% high and 13% for 53 coordination numbers. No formation energy or thermal conductivity was compared.", "properties": {"density": {"bar": "met", "least_change_taken_as_resolved": "12%"}, "Young's modulus": {"bar": "missed, with an error in a change of 21% (23% among films), against a bar of 11% and 64% for predicting no change", "least_change_taken_as_resolved": "26%"}, "refractive index": {"bar": "missed, with an error in a change of 4.1% among films, against a bar of 3.5% and 19% for predicting no change", "least_change_taken_as_resolved": "7%"}, "dielectric constant κ": {"bar": "missed, with an error in a change of 37% (45% among films), against a bar of 15% and 90% for predicting no change", "least_change_taken_as_resolved": "57%"}, "Tauc gap": {"bar": "missed, with an error in a change of 23%, against a bar of 9% and 39% for predicting no change", "least_change_taken_as_resolved": "26%"}, "mean bond length": {"bar": "missed, with an error in a change of 2.7% among films, against a bar of 2% and 22% for predicting no change", "least_change_taken_as_resolved": "4%"}, "mean coordination number": {"bar": "missed, with an error in a change of 13% (15% among films), against a bar of 10% and 69% for predicting no change", "least_change_taken_as_resolved": "17%"}}}, "density_g_per_cm3": {"mean": 6.41, "standard_error": 0.049, "cells": 6}, "youngs_modulus_gpa": {"mean": 125.394, "standard_error": 5.311, "cells": 6}, "refractive_index": {"mean": 2.028, "standard_error": 0.007, "cells": 4}, "static_dielectric_constant": {"mean": 19.065, "standard_error": 1.651, "cells": 4}, "tauc_gap_ev": {"mean": 5.351, "standard_error": 0.068, "cells": 4}, "mean_coordination": {"mean": 6.12, "standard_error": 0.019, "cells": 6}, "mean_bond_length_angstrom": {"mean": 2.142, "standard_error": 0.004, "cells": 6}, "formation_energy_ev_per_atom": {"mean": -3.688, "standard_error": 0.003, "cells": 6}, "neighbours": {"Al": {"O": {"number": 4.452, "median_distance_angstrom": 1.799}}, "Hf": {"O": {"number": 6.299, "median_distance_angstrom": 2.101}}, "O": {"Al": {"number": 0.357, "median_distance_angstrom": 1.799}, "Hf": {"number": 1.09, "median_distance_angstrom": 2.101}, "Y": {"number": 1.101, "median_distance_angstrom": 2.317}, "Zr": {"number": 0.884, "median_distance_angstrom": 2.112}}, "Y": {"O": {"number": 6.762, "median_distance_angstrom": 2.317}}, "Zr": {"O": {"number": 6.107, "median_distance_angstrom": 2.112}}}, "spectrum": {"note": "Near and below the gap it includes the defect states that so fast a quench leaves.", "photon_energy_ev": [4.4, 4.9, 5.4, 5.9, 6.4, 6.9, 7.4, 7.9, 8.4], "epsilon_2": [0.0, 0.003, 0.053, 0.373, 1.229, 2.517, 3.671, 4.483, 4.939]}, "notes_on_the_results": {"remarks": ["HSE06's highest filled and lowest empty levels at Γ, which may be a defect's, lie 5.15, 5.14, 5.13, 4.88 eV apart in the cells. It puts the six levels on each side of the gap 1.12 eV further apart, on average, than r²SCAN does.", "Tauc's line is fitted to the cells' mean r²SCAN spectrum of independent electrons, raised by that much, where α is 30,000 to 200,000 cm⁻¹. α first reaches 10,000 cm⁻¹ at 5.55 eV and 100,000 cm⁻¹ at 6.20 eV.", "The cells' own indices are 2.012, 2.022, 2.036, 2.043, and those cells' mean density is 6.387 g/cm³."]}, "run_times": ["melt and quench on the learned potential PET-MAD-S 1.6, 6 runs (98 to 103 atoms): 6,824 to 12,805 s each on 4 vCPUs (AMD EPYC).", "r²SCAN+rVV10 relaxation in VASP, 6 runs (98 to 103 atoms): 237 to 653 s each on 16 vCPUs (AMD EPYC, Intel Xeon).", "r²SCAN response to a field in VASP, 4 runs (98 to 103 atoms): 866 to 2,305 s each on 16 vCPUs (AMD EPYC, Intel Xeon).", "r²SCAN+rVV10 force constants in VASP, 4 runs (98 to 103 atoms): 477 to 1,071 s each on 16 vCPUs (AMD EPYC, Intel Xeon).", "r²SCAN+rVV10 elastic constants in VASP, 6 runs (98 to 103 atoms): 825 to 1,322 s each on 16 vCPUs (AMD EPYC, Intel Xeon).", "HSE06 levels in VASP, 4 runs (98 to 103 atoms): 196 to 345 s each on 16 vCPUs (AMD EPYC, Intel Xeon).", "r²SCAN optical spectrum in VASP, 4 runs (98 to 103 atoms): 607 to 1,011 s each on 16 vCPUs (AMD EPYC)."]}